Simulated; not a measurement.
{"formula": "Ag2Ni2F7", "space_group": "Fd-3m", "property": "relaxed structure and formation energy", "method": {"name": "r²SCAN+U (U = 2.4 eV on Ni)", "program": "dft", "known_error": "On oxides and halides with a U in our tests, it missed measured formation enthalpies by 0.03 eV per atom and volumes by 1% on average. Its competing phases and elements may have used any of our builds. Put on one zero, their energies agreed within 0.13 meV per atom in nine of ten, but about one magnetic run in fifty ended in another state."}, "notes": ["A learned potential took the relaxation's first steps, and DFT finished it. No distortion of lower symmetry was looked for, except any that an order of spins or orbitals brings, so the crystal may be unstable against one.", "The hull is built from a list of measured and predicted phases of these elements, in the same method. Most of those were relaxed by a learned potential and then loosely by DFT, which in a few left the potential's cell as it was.", "The energies of the metals with a U, and of O₂, F₂ and Cl₂, each have a shift that is fitted to measured formation enthalpies.", "In our tests on fluorides of Cr and Co, the method favoured the metal's higher valence by about 0.2 eV per metal atom, which bears on the energy above the hull.", "The states at the Fermi level are averaged over about 0.1 eV.", "A label such as F1 counts that element's sites, in the structure's order.", "The formation energy is relative to fcc Ag, Ni's fitted energy and F₂'s fitted energy.", "Our list of phases has no other structure of this formula, so none was compared.", "r²SCAN+U can choose the wrong magnetic order, or give one to a crystal that really has none."], "caution": "Some of these results are doubtful; see the notes after them.", "values": {"formation_energy_eV_per_atom": -1.843, "energy_above_hull_meV_per_atom": 1, "band_gap_eV": 0.0, "states_at_fermi_level_per_eV_per_atom": 0.3, "unenhanced_sommerfeld_coefficient_mJ_per_K2_per_mol_of_atoms": 0.71, "density_g_per_cm3": 5.66, "volume_Å3_per_atom": 12.44, "magnetic_order": "ferrimagnetic", "kind_of_order_is_decided_in_this_method": false, "net_moment_μB_per_formula_unit": 3.0, "dimensions_of_bonding": 3, "is_polar": false, "nearest_neighbours_Å": {"Ni–F": 1.99, "Ag–F": 2.23}, "neighbours": {"Ag": "8 F (2 at 2.23 and 6 at 2.54 Å, the nearest two 180° apart)", "Ni": "6 F at 1.99 Å [NiF₆ octahedron, angles 84 to 96°]", "F1": "4 Ag at 2.23 Å", "F2": "2 Ni at 1.99 Å (132° apart) and 2 Ag at 2.54 Å"}, "shortest_distances_of_other_pairs_Å": {"Ag–Ag": 3.64, "Ag–Ni": 3.64, "Ni–Ni": 3.64}, "lowest_mixture_of_other_formulas": [{"formula": "AgNiF3", "space_group": "I4/mcm", "share_of_atoms": 0.455, "formation_energy_eV_per_atom": -1.866, "structure_is_from": "our own calculations"}, {"formula": "AgF2", "space_group": "Pbca", "share_of_atoms": 0.273, "formation_energy_eV_per_atom": -1.342, "structure_is_from": "the Materials Project"}, {"formula": "NiF2", "space_group": "P4_2/mnm", "share_of_atoms": 0.273, "formation_energy_eV_per_atom": -2.309, "structure_is_from": "the Materials Project"}], "energy_above_that_mixture_meV_per_atom": 1}, "structure": {"origin_choice": 2, "cell": {"a": 10.307}, "sites": [["Ag", "16c", 0, 0, 0], ["Ni", "16d", 0.5, 0.5, 0.5], ["F", "8a", 0.125, 0.125, 0.125], ["F", "48f", 0.4222, 0.125, 0.125]], "relaxed_in": "r²SCAN+U (U = 2.4 eV on Ni)", "before_relaxation": {"source": "a calculated one from the Alexandria database", "space_group": "Fd-3m", "origin_choice": 2, "cell": {"a": 10.45}, "sites": [["Ag", "16c", 0, 0, 0], ["Ni", "16d", 0.5, 0.5, 0.5], ["F", "8a", 0.125, 0.125, 0.125], ["F", "48f", 0.4222, 0.125, 0.125]]}}, "notes_on_the_results": {"notes": ["Through its 8 F, Ag shares edges with 6 Ag and 6 Ni. Through its 6 F, Ni shares edges with 6 Ag, and corners with 6 Ni (Ni–F–Ni 132°).", "The relaxed crystal is itself among the listed phases, one from Alexandria.", "The magnetic order is undecided, since the lowest states are too close to rank with confidence.", "Occupations of the d shells' natural orbitals, out of 1 for each spin, with U = 2.4 eV on Ni: Ni, majority 1.00 × 5 and minority 0.99 × 2, 0.98, 0.11 × 2.", "The electrons with a U may settle in several states, and this is the lowest that a search found in this cell.", "Its Fermi level lies about 0.2 eV below a gap of about 2.7 eV, with 2 holes between them for every 22 atoms.", "The crystal comes out as a metal with its U, which suits insulators: a U favours moments, and an order of charges or orbitals that would open a gap can be missed."]}, "run_times": {"relaxation_and_ground_state": ["The learned potential PET-OMat, first guess at the structure, which DFT may not use (22 atoms): 11 s on 4 vCPUs (AMD EPYC).", "r²SCAN+U single point, 16 runs (22 atoms): from 11 s (5×5×5 k-mesh, light settings) to 27 s (4×4×4 k-mesh, spin-polarised, light settings) on 4 vCPUs (AMD EPYC), summing to 4.7 min.", "r²SCAN+U single point, 25 runs (spin-polarised): from 8 s (22 atoms, 5×5×5 k-mesh, light settings) to 30 s (44 atoms, 64 k-points, light settings) on 16 vCPUs, summing to 6.7 min.", "r²SCAN+U search for the lowest filling of the orbitals, 2 runs (22 atoms, 2×2×2 k-mesh, spin-polarised, light settings): 17 s to 2.0 min each on 4 vCPUs (AMD EPYC).", "r²SCAN+U relaxation (22 atoms, 5×5×5 k-mesh, spin-polarised, 5 steps): 15 s on 16 vCPUs (AMD EPYC).", "r²SCAN+U single point, 2 runs (22 atoms, 5×5×5 k-mesh, spin-polarised, light settings): 20 to 22 s each on 16 vCPUs (AMD EPYC).", "r²SCAN+U single point with band energies, 2 runs (22 atoms, 7×7×7 k-mesh, spin-polarised): 18 s (bands at 3 k-points) and 43 s (bands at 101 k-points) on 16 vCPUs (AMD EPYC).", "Together these used 2.8 vCPU-hours."]}}